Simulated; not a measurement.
{"formula": "ScPdPtAg", "space_group": "Pmmm", "property": "optical response and colour of a metal", "method": {"name": "r²SCAN", "program": "dft", "known_error": "In our tests on 21 metals, its reflectance near 633 nm missed the measured one by 4 percentage points in the median, but by 19 to 28 in copper, TiN and AuAl₂, and in an earlier test by 38 in VN."}, "notes": ["The spectrum is that of independent particles, without local fields or spin–orbit coupling. The free electrons' damping isn't calculated, but taken as 0.1 eV. The transitions between bands are smeared by 0.1 eV, and their lifetimes, which would smooth peaks and dips, are left out.", "A reflectance is a flat surface's at normal incidence, and the colour is that of its mirror reflection in daylight. They and ε are means over polarisations. The film is free-standing and has that mean ε, and the sunlight is AM1.5G. The sphere is far smaller than the wavelength, and a value for a range is a mean over photon energy.", "r²SCAN puts the filled d bands of Ag too high, so any transitions from them begin too low, in a true metal by some tenths of an eV.", "The lowest plasmon is taken as the first energy at which ε₁ rises through zero with an ε₂ under 2, or under 5 if that zero is sharp. The strongest peak of energy loss can lie far higher. Over 8 eV ε₁ often grazes zero, so the plasmon can be many eV wide, and another zero could have counted. Its energy hasn't been tested against measurement."], "values": {"unscreened_plasma_energy_of_free_electrons_eV": 3.09, "least_unscreened_plasma_energy_over_polarisations_eV": 2.79, "polarisation_of_plasmon_and_onset": "along a", "lowest_plasmon_eV": 21.12, "interband_onset_eV": null, "reflectance_percent": {"450 nm": 63, "550 nm": 62, "633 nm": 61, "650 nm": 61}, "permittivity_at_633_nm": {"ε1": 6.9, "ε2": 37}, "interband_ε2": {"0.5 eV": 6.1, "0.75 eV": 18, "1 eV": 25, "1.25 eV": 34, "1.5 eV": 39, "2 eV": 37, "3 eV": 15, "5 eV": 7.9}, "colour_CIELAB": {"L*": 83, "a*": 0, "b*": 0, "C*": 1}, "sunlight_absorbed_by_an_opaque_piece_percent": 41, "daylight_through_a_10_nm_film_percent": 12, "width_of_hyperbolic_range_eV": 0.0, "absorption_of_a_small_sphere_in_water_um2_per_um3": {"400 to 700 nm": 10, "700 to 1350 nm": 2.5}, "mean_interband_ε2_from_800_to_2500_nm": 26}, "structure": {"cell": {"a": 3.832, "b": 4.059, "c": 4.188}, "sites": [["Sc", "1a", 0, 0, 0], ["Pd", "1d", 0.5, 0, 0.5], ["Pt", "1f", 0.5, 0.5, 0], ["Ag", "1g", 0, 0.5, 0.5]], "relaxed_in": "r²SCAN", "starting_structure": "a calculated one from the Alexandria database"}, "ground_state": {"method": "r²SCAN", "program": "dft", "energy_above_hull_meV_per_atom": 33, "magnetic_order": "none"}, "notes_on_the_results": {"notes": ["The free electrons' plasma energy is 3.09 eV (3.3 along a, 2.8 along b and 3.2 along c). The plasmon is given for light polarised along a, where the crystal conducts best. That polarisation's ε₁ first rises through zero at 0.49 eV, but with an ε₂ of 16 that is too damped to count as a plasmon. The lowest zero that is sharp, or has little loss, is the plasmon at 21.12 eV.", "Up to 8 eV, the mean ε₂ of the transitions between bands has a local peak of 39 at 1.6 eV. For light polarised along a, the ε₂ of the transitions between bands is already over 1 at 0.3 eV, the lowest energy that is looked at, so no onset is given. A clear window, in which it stays under 1 just above the plasmon, is looked for only where the plasmon lies under 5 eV.", "At 633 nm, by axis, ε is 12 + 33i along a, 9.9 + 48i along b and −1.4 + 30i along c. Depending on the polarisation, it reflects 57% along a, 64% along b and 61% along c, a contrast of 7 points.", "The absorption of a small sphere of it in water has no strong, clear peak between 0.5 and 5 eV, but rises to 70 μm² per μm³ by 5 eV. The sphere's plasmon needs ε₁ near −3.5 and a small ε₂.", "From 1.64 eV to 2.48 eV, ε₁ is negative for one polarisation and positive for another, and that is the widest of several such stretches. But to count as hyperbolic it has to be larger in size than ε₂ in both, and no such range is 0.05 eV wide. Within that stretch it comes nearest at 2.16 eV, where ε is 5.4 + 34i along a, −8.6 + 47i along b and −1.6 + 26i along c."]}, "run_times": {"this_property": ["r²SCAN single point with independent-particle optics (4 atoms, 896 k-points, 448-point k-mesh for the optics, 70 bands, k·p interpolation between the k-points): 50 s on 4 vCPUs (AMD EPYC)."]}}